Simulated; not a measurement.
{"formula": "NaTl3MnCl6", "space_group": "R-3c", "property": "electric field gradients and quadrupole couplings", "method": {"name": "r²SCAN+U+rVV10 (U = 1.7 eV on Mn)", "program": "dft", "known_error": "In our tests on 74 crystals, none a known magnet or with a U, 83 quadrupole couplings lay typically 10% from the measured ones, but small ones can be far off, and in four salts with nearly degenerate d orbitals Fe's Mössbauer splittings were mostly 1.6 to 3 times too large."}, "notes": ["The gradients are for atoms at rest. Vzz is the tensor's principal value of largest size. A coupling is the size of eQVzz/h, for the isotope's tabulated quadrupole moment Q (Stone, IAEA, INDC(NDS)-0833, 2021).", "Spin–orbit coupling is left out, which can move the gradients at and beside Tl. In our tests it moved some heavy elements' by next to nothing, and Bi's in Bi₂Se₃ by over half.", "We haven't compared a gradient at Tl with measurement, so the known error doesn't cover it.", "The gradients are those of the magnetic state, whose order, uneven filling of the orbitals or slight distortion can give a site a gradient or an asymmetry that the structure's symmetry forbids. Where it makes a site's atoms differ, the largest is given. An NQR line leaves out the hyperfine field of that order, which would split it.", "The remaining notes are on the crystal's structure and ground state.", "In our tests on five chlorides and bromides, the gap in r²SCAN with a U was up to 1.5 eV too narrow.", "With spin–orbit coupling a gap in r²SCAN+U+rVV10 is usually too narrow, so it needn't be nearer the real one than the gap without.", "r²SCAN+U+rVV10 can choose the wrong magnetic order, or give one to a crystal that really has none."], "caution": "The crystal's structure or ground state is in some doubt; see the notes after the results.", "structure": {"cell": {"a": 12.15, "c": 13.822}, "sites": [["Na", "6a", 0, 0, 0.25], ["Tl", "18e", 0.3778, 0, 0.25], ["Mn", "6b", 0, 0, 0], ["Cl", "36f", 0.0278, 0.1797, 0.389]], "relaxed_in": "r²SCAN+U+rVV10 (U = 1.7 eV on Mn)", "starting_structure": "a guess, made by putting other elements into another crystal's structure, and relaxing or resizing it with learned potentials"}, "values": {"sites": {"Na": {"Vzz_1e21_V_per_m2": -0.51, "asymmetry": 0.0, "isotope": "23Na", "quadrupole_coupling_size_MHz": 1.29, "highest_NQR_line_MHz": 0.645}, "Tl": {"Vzz_1e21_V_per_m2": -4.04, "asymmetry": 0.78}, "Mn": {"Vzz_1e21_V_per_m2": -0.59, "asymmetry": 0.0, "isotope": "55Mn", "quadrupole_coupling_size_MHz": 4.68, "highest_NQR_line_MHz": 1.41}, "Cl": {"Vzz_1e21_V_per_m2": 4.14, "asymmetry": 0.09, "Vzz_axis": "towards a neighbouring Mn", "isotope": "35Cl", "quadrupole_coupling_size_MHz": 8.18, "highest_NQR_line_MHz": 4.09}}}, "ground_state": {"method": "r²SCAN+U+rVV10", "program": "dft", "energy_above_hull_meV_per_atom": 6, "magnetic_order": "antiferromagnetic", "kind_of_order_is_decided_in_this_method": false}, "notes_on_the_results": {"notes": ["Among the atoms of Cl, Vzz lies along 6 different directions.", "By Löwdin's projections, Cl's p orbital along the axis of Vzz holds 1.82 electrons, and the two across it 1.87 each on average. These counts move charge from anions to cations, so they compare only between sites with like neighbours, and to about 0.03 electron. In our tests an imbalance of under 0.2 electron followed the gradient poorly.", "The remaining notes are on the crystal's structure and ground state.", "The magnetic order is undecided, since the lowest states are too close to rank with confidence.", "The gap depends on the order: in r²SCAN+U+rVV10 and on the same k-points, another state, with a net moment of 5.0 μB per formula unit, has a gap that is 0.09 eV narrower."]}, "run_times": {"this_property": ["r²SCAN+U+rVV10 single point with electric field gradients (22 atoms, 80 k-points, spin-polarised): 43 s on 16 vCPUs (Intel Xeon).", "r²SCAN+U+rVV10 single point (22 atoms, 80 k-points, spin-polarised): 58 s on 16 vCPUs (Intel Xeon).", "Together these used 27 vCPU-minutes."]}}